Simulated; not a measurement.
{"formula": "Gd2SiO4Te", "space_group": "Pbcm", "property": "lattice thermal conductivity", "of": {"temperature_K": 300}, "method": {"name": "the phonons' Boltzmann equation with three-phonon, four-phonon and isotope scattering but none by spins, and wave-like tunnelling between branches, on forces from r²SCAN", "program": "The DFT code, phono3py 4.13 and FourPhonon 1.3, with our own scripts for the force constants", "known_error": "In our test of r²SCAN near 300 K on 44 crystals that are bonded in three dimensions, it lay typically 13% above single crystals' measured values and 50% above polycrystals', and one in ten was off by a factor of 2. None of those was a metal or a magnet, or held hydrogen."}, "notes": ["The conductivity is a mean over directions, for the perfect lattice as it is at 0 K, whether or not that survives to this temperature.", "The force constants were fitted to the forces in 46 randomly displaced supercells, with Born charges found by perturbation theory with PBEsol, on the crystal as relaxed in that.", "The forces are those of the antiferromagnetic state that was calculated, at 0 K. Heat that the spins carry is left out, and so is their scattering of phonons. That scattering would lower the lattice's part, above all where the spins are disordered. In our test at 300 K, MnF₂, MnO and MnTe, and NiO and Fe₂O₃ with a U, came out at 0.7 to 1.4 times their measured conductivities, but Cr₂O₃ at 3.4 times.", "The strongest bonds set the cubic forces' share, which says little of a loosely held atom.", "The carriers' medians are weighted by the heat that each mode carries, and that of the free path needn't be the product of the other two. These medians follow whichever modes still carry the heat, so more scattering can raise them.", "Branches are counted from the lowest at each wavevector.", "The phonons' mesh has 147 wavevectors, and a listed mode's share of the heat is that of all its equivalent wavevectors together. The modes nearest Γ also stand for the longer waves that the mesh misses, so their shares, and those of the lowest frequencies, depend on the mesh.", "Tunnelling between branches is in the conductivity, and is left out of the shares of the heat and of the medians.", "An element's sites are numbered in the order in which the structure lists them.", "The heat capacity and the diffusivity too are the vibrations' alone.", "Wavevectors q are in the reciprocal axes of the conventional cell.", "The values leave out spin–orbit coupling.", "The remaining notes are on the crystal's structure and ground state.", "The gap in r²SCAN is typically 20 to 30% too narrow, by our tests.", "With spin–orbit coupling a gap in r²SCAN is usually too narrow, so it needn't be nearer the real one than the gap without.", "r²SCAN can choose the wrong magnetic order, or give one to a crystal that really has none."], "caution": "The crystal's structure or ground state is in some doubt; see the notes after the results.", "structure": {"cell": {"a": 6.189, "b": 7.077, "c": 11.11}, "sites": [["Gd", "4c", 0.1109, 0.25, 0], ["Gd", "4d", 0.3889, 0.5345, 0.25], ["Si", "4c", 0.6127, 0.25, 0], ["O", "8e", 0.2296, 0.5736, 0.034], ["O", "8e", 0.4483, 0.2342, 0.6164], ["Te", "4d", 0.0943, 0.911, 0.25]], "relaxed_in": "r²SCAN", "starting_structure": "a measured one from the Crystallography Open Database"}, "values": {"conductivity_W_per_m_K": 2.5, "conductivity_by_axis_W_per_m_K": {"a": 2.4, "b": 3.3, "c": 2.0}, "isotopically_pure_conductivity_W_per_m_K": 2.6, "conductivity_in_100_nm_grains_W_per_m_K": 2.1, "conductivity_by_axis_within_one_100_nm_grain_W_per_m_K": {"a": 1.9, "b": 2.6, "c": 1.6}, "frequency_below_which_heat_is_carried_in_100_nm_grains_cm-1": {"50%": 66, "90%": 248}, "percent_of_heat_by_the_lowest_three_branches_in_100_nm_grains": 36, "lattice_thermal_diffusivity_mm2_per_s": 1.2, "isochoric_heat_capacity_MJ_per_m3_K": 2.1, "heat_carriers": {"median_free_path_nm": 13, "median_speed_km_per_s": 2.0, "median_lifetime_ps": 7.4, "percent_of_heat_capacity_that_carries_half_the_heat": 1.5}, "frequency_below_which_heat_is_carried_cm-1": {"50%": 59, "90%": 169}, "percent_of_heat_by_frequency_cm-1": {"0 to 50": 42, "50 to 100": 37, "100 to 150": 9, "150 to 200": 3, "200 to 250": 2, "250 to 300": 2, "300 to 350": 1, "over 350": 5}, "percent_of_heat_by_branch": {"1": 15, "2": 20, "3": 10, "4": 9, "5": 4, "6": 3, "7 to 96": 40}, "modes_that_carry_the_most_heat": [{"branch": 3, "at": "q = (0, 1/7, 0)", "equivalent_wavevectors": 2, "frequency_cm-1": 34, "speed_km_per_s": 4.8, "lifetime_ps": 24, "percent_of_heat": 3.9}, {"branch": 2, "at": "q = (0, 1/7, 0)", "equivalent_wavevectors": 2, "frequency_cm-1": 19, "speed_km_per_s": 2.8, "lifetime_ps": 48, "percent_of_heat": 2.7}, {"branch": 4, "at": "q = (1/7, 0, 0)", "equivalent_wavevectors": 2, "frequency_cm-1": 41, "speed_km_per_s": 5.0, "lifetime_ps": 12, "percent_of_heat": 2.6}, {"branch": 1, "at": "q = (0, 1/7, 0)", "equivalent_wavevectors": 2, "frequency_cm-1": 18, "speed_km_per_s": 2.5, "lifetime_ps": 54, "percent_of_heat": 2.4}, {"branch": 2, "at": "q = (1/7, 0, 0)", "equivalent_wavevectors": 2, "frequency_cm-1": 22, "speed_km_per_s": 2.8, "lifetime_ps": 37, "percent_of_heat": 2.4}, {"branch": 9, "at": "q = (1/7, 1/7, 1/3)", "equivalent_wavevectors": 8, "frequency_cm-1": 70, "speed_km_per_s": 2.9, "lifetime_ps": 8.9, "percent_of_heat": 2.2}, {"branch": 4, "at": "q = (1/7, 1/7, 0)", "equivalent_wavevectors": 4, "frequency_cm-1": 52, "speed_km_per_s": 3.6, "lifetime_ps": 11, "percent_of_heat": 2.1}, {"branch": 2, "at": "q = (0, 0, 1/3)", "equivalent_wavevectors": 2, "frequency_cm-1": 27, "speed_km_per_s": 2.4, "lifetime_ps": 27, "percent_of_heat": 1.9}], "heat_capacity_weighted_anharmonic_linewidth_percent_of_frequency": 1.8, "cubic_forces_at_classical_thermal_displacements_percent_of_harmonic": 15, "four_phonon_percent_of_heat_carrying_phonons_scattering": 9, "tunnelling_percent_of_conductivity": 9}, "ground_state": {"method": "r²SCAN", "program": "dft", "energy_above_hull_meV_per_atom": 0, "magnetic_order": "antiferromagnetic"}, "notes_on_the_results": {"notes": ["The conductivity would be 9% higher without four-phonon scattering, and unchanged in the relaxation-time approximation.", "Our own correction for the longest sound waves, which phono3py's mesh samples poorly, gives 12% of the conductivity.", "The grains' walls are taken to scatter every phonon. The conductivity in grains includes 0.23 W/(m K) of tunnelling, which was calculated again with the walls' scattering added to the modes' widths. The values by axis within one grain include tunnelling.", "Tunnelling isn't calculated again for the mean values without four-phonon scattering and with one isotope of each element, but is held at 0.23 W/(m K).", "By the fitted force constants, the lowest optical mode at Γ is 39 cm⁻¹, with 86% of its kinetic energy on Gd (85% on Gd1); and the lowest mode of the waves that double the cell, at q = (0, 0, 1/2), is 38 cm⁻¹, moving the atoms mostly along b, with 60% of its kinetic energy on Gd (39% on Gd1 and 21% on Gd2) and 27% on Te. Under 40 cm⁻¹ the fit can be off by tens of cm⁻¹, and can hide a weak instability. A mode can be low because its atoms are heavy, so these shares needn't show which atom is held most loosely.", "A separate calculation of its harmonic spectrum, by frozen waves, found no imaginary mode at its own wavevectors.", "The remaining notes are on the crystal's structure and ground state.", "The ground state's band edges weren't searched for again with spin–orbit coupling, so its gap with that may be too wide."]}, "run_times": {"this_property": ["Drawing of randomly displaced supercells: 3 s on 4 vCPUs (AMD EPYC).", "r²SCAN single point, 50 runs (spin-polarised): from 58 s (96 atoms, 6 k-points) to 4.4 min (160 atoms, 8 k-points) on 16 vCPUs (AMD EPYC), summing to 98 min.", "PBEsol single point (32 atoms, 24 k-points, spin-polarised): 41 s on 4 vCPUs (AMD EPYC).", "PBEsol single point, 2 runs (32 atoms, spin-polarised): 37 s (90 k-points) and 52 s (128 k-points) on 16 vCPUs (AMD EPYC).", "PBEsol relaxation (32 atoms, 36 k-points, spin-polarised, 7 steps): 46 s on 16 vCPUs (AMD EPYC).", "PBEsol single point with band energies, 4 runs (32 atoms, 90 k-points, spin-polarised): from 36 s (bands at 5 k-points) to 98 s (bands at 72 k-points) on 16 vCPUs (AMD EPYC), summing to 3.9 min.", "PBEsol DFPT permittivity and Born charges with their ground state (32 atoms, 90 k-points, further k-points of its own for the field's response, spin-polarised): 6.3 min on 16 vCPUs (AMD EPYC).", "phono3py and FourPhonon, phonon Boltzmann transport with three-phonon scattering and randomly sampled four-phonon processes, after a fit of force constants to given forces (32 atoms, 147 three-phonon q-points): 6.2 min on 16 vCPUs (AMD EPYC).", "Together these used 31 vCPU-hours."]}}